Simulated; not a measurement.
{"formula": "CuSbS2", "space_group": "Pnma", "property": "the optical frequencies, with the atoms that move in each", "method": {"name": "lattice dynamics at Γ, starting from the crystal as relaxed in r²SCANh", "program": "our DFT code", "run_in": "r²SCANh", "as_run": ["Our DFT code calculated the vibrations at Γ by perturbation theory in r²SCANh, for the relaxed crystal. The force constants come from a coarser k-mesh than usual, and are corrected by the change that r²SCAN shows between the two."], "in_general": "The harmonic frequencies at the zone centre of the primitive cell are calculated in the ground state's own method and magnetic order, for a metal or an insulator. They leave out the longitudinal shift, anharmonicity and the rest of the zone, so they can't show that a crystal is stable. Against 15 or more crystals' measurements, r²SCAN's and HSE06's highest frequency was typically 2 or 3% off, more if soft. Our DFT code gives the force constants, or VASP the forces on displaced atoms, from which our own scripts take them. The scripts impose the crystal's symmetry and the acoustic sum rule, and find the modes."}, "notes": ["Our DFT code calculated the vibrations at Γ by perturbation theory in r²SCANh, for the relaxed crystal. The force constants come from a coarser k-mesh than usual, and are corrected by the change that r²SCAN shows between the two."], "structure": {"cell": {"a": 6.067, "b": 3.789, "c": 14.606}, "sites": [["Cu", "4c", 0.2469, 0.25, 0.1735], ["Sb", "4c", 0.2695, 0.25, 0.9328], ["S", "4c", 0.1247, 0.25, 0.3225], ["S", "4c", 0.378, 0.25, 0.5989]], "relaxed_in": "r²SCANh", "starting_structure": "a measured one from the Crystallography Open Database"}, "values": {"lowest_optical_vibration_at_Γ_in_cm⁻¹": 36, "highest_vibration_at_Γ_without_the_longitudinal_shift_in_cm⁻¹": 350}, "notes_on_the_results": {"notes": ["Optical vibrations at Γ in cm⁻¹, each with the element that has the largest share of its kinetic energy: 36 (76% Sb), 38 (74% Sb), 45 (82% Sb), 45 (61% Sb), 48 (48% Cu), 54 (64% Sb), 66 (49% Cu), 66 (71% Cu), 67 (75% Cu), 73 (55% Sb), 73 (72% Cu), 76 (41% Sb), 88 (57% Cu), 103 (58% Sb), 107 (63% Sb), 126 (68% Cu), 131 (69% Cu), 131 (71% Cu), 137 (75% Cu), 139 (43% Cu), 144 (60% Cu), 169 (78% S), 169 (56% S), 174 (90% S), 182 (80% S), 207 (73% S), 214 (87% S), 216 (87% S), 235 (89% S), 236 (80% S), 247 (80% S), 250 (90% S), 251 (82% S), 252 (83% S), 256 (83% S), 280 (89% S), 281 (88% S), 312 (87% S), 314 (86% S), 329 (86% S), 331 (89% S), 343 (85% S), 344 (90% S), 345 (90% S), 350 (87% S). In a polar crystal these are the transverse frequencies.", "Each element's frequency in cm⁻¹, if one of its atoms moved in every primitive cell, all in step, with the other atoms held, as a root mean square over sites and directions: Cu 128, Sb 133 and S 250. That leaves out the forces between an atom and its own copies, the nearest 3.8 Å away, so an atom that moved alone could be far faster. The root mean square of all the frequencies at Γ, with the three acoustic ones as zero, is 199 cm⁻¹."]}, "run_times": {"this_calculation": ["Our DFT code, r²SCANh DFPT Γ-point phonons with their ground state (16 atoms, 18 k-points): 11 min on 32 vCPUs (AMD EPYC).", "Our DFT code, r²SCAN DFPT Γ-point phonons with their ground state, 2 runs (16 atoms): 1.7 min (18 k-points) and 7.1 min (80 k-points) on 16 vCPUs (AMD EPYC).", "Together these used 8.3 vCPU-hours."]}}